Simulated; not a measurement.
{"formula": "AgAsS2O8", "space_group": "R-3", "property": "band gap", "method": {"name": "HSE06, without phonons or spin–orbit coupling, but for the values that name the coupling", "program": "dft", "known_error": "In our tests on crystals other than halides to which it gave 4 to 6 eV, HSE06 missed 14 measured band gaps by 0.4 eV on average, nearly always too narrow, and 28 edges of absorption by as much, either way."}, "notes": ["HSE06's band edges were sought on its k-mesh, at points where the ground state's bands lie at or near their edges, and where its own levels pointed to a narrower gap. So a place that symmetry doesn't fix is usually taken from those bands, and is only rough.", "Coordinates of k are in the reciprocal axes of the conventional cell."], "structure": {"cell": {"a": 4.82, "c": 21.869}, "sites": [["Ag", "3a", 0, 0, 0], ["As", "3b", 0, 0, 0.5], ["S", "6c", 0, 0, 0.2491], ["O", "6c", 0, 0, 0.3154], ["O", "18f", 0.002, 0.2925, 0.2255]], "relaxed_in": "r²SCAN", "starting_structure": "a calculated one from the Alexandria database"}, "values": {"band_gap_eV": 4.91, "gap_type": "indirect", "valence_top_at": "near k = (0.33, −0.19, 0.58)", "conduction_bottom_at": "zone-boundary point k = (0, 0, 1.5)", "least_direct_gap_eV": 5.12, "least_direct_gap_at": "zone-boundary point k = (0, 0, 1.5)", "band_gap_with_spin_orbit_eV": 4.88}, "ground_state": {"method": "r²SCAN", "program": "dft", "energy_above_hull_meV_per_atom": 73, "band_gap_eV": 3.83, "magnetic_order": "none"}, "notes_on_the_results": {"notes": ["The gap with spin–orbit coupling is HSE06's, less the 0.03 eV that the coupling takes from the gap in r²SCAN on this structure."]}, "run_times": {"this_property": ["HSE06 single point with band energies (12 atoms, 32 k-points, bands at 3 k-points): 16 s on 16 vCPUs (AMD EPYC).", "r²SCAN+SOC single point with band energies (12 atoms, 81 k-points, with a search for the band edges over many further k-points): 9 s on 16 vCPUs (AMD EPYC).", "Together these used 6.7 vCPU-minutes.", "Of these, the runs added for a study of the band edges with spin–orbit coupling (methods run: r²SCAN+SOC) used 2.4 vCPU-minutes.", "A calculation may also rest on runs that weren't added for it."]}}